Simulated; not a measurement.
{"formula": "RbZn(HSeO3)2Br", "space_group": "P2/c", "property": "lattice thermal conductivity", "of": {"temperature_K": 300}, "method": {"name": "the phonons' Boltzmann equation with three-phonon, four-phonon and isotope scattering, and wave-like tunnelling between branches, on forces from r²SCAN", "program": "The DFT code, and phono3py 4.13, with our own scripts for the force constants, the four-phonon rates and the isotopes' scattering", "known_error": "In our test of r²SCAN near 300 K on 44 crystals that are bonded in three dimensions, it lay typically 13% above single crystals' measured values and 50% above polycrystals', and one in ten was off by a factor of 2. None of those was a metal or a magnet, or held hydrogen. Our first tests had four-phonon rates from the quartic constants alone. With this record's method, on r²SCAN's or r²SCAN+rVV10's forces from the DFT code, 68 crystals' conductivities near 300 K lay a median of 12% above their measured values, and missed them by a factor of 1.3 on average. Most of those have no molecular ion."}, "notes": ["The crystal is taken as perfectly ordered, and any mixing of its elements on one kind of site, as in a solid solution, would usually lower the conductivity, and greatly if their masses differ widely.", "The conductivity is a mean over directions, for the perfect lattice as it is at 0 K, whether or not that survives to this temperature.", "The force constants were fitted to the forces in 70 randomly displaced supercells, with Born charges found by perturbation theory with r²SCAN.", "The strongest bonds set the cubic forces' share, which says little of a loosely held atom.", "The carriers' medians are weighted by the heat that each mode carries, and that of the free path needn't be the product of the other two. These medians follow whichever modes still carry the heat, so more scattering can raise them.", "The carriers' speed along a direction is only its part that way, and the figures that name no direction are of the mean.", "Branches are counted from the lowest at each wavevector.", "The phonons' mesh has 245 wavevectors, and a listed mode's share of the heat is that of all its equivalent wavevectors together. The modes nearest Γ also stand for the longer waves that the mesh misses, so their shares, and those of the lowest frequencies, depend on the mesh.", "Tunnelling between branches is in the conductivity, and is left out of the shares of the heat and of the medians.", "Hydrogen's zero-point motion is large, and its effect on the force constants is left out. In our test, r²SCAN gave LiH 1.5 times its measured conductivity, and NaH 3 times a pressed pellet's.", "Wavevectors q are in the reciprocal axes of the conventional cell.", "The remaining notes are on the crystal's structure and ground state.", "The gap in r²SCAN is typically 20 to 30% too narrow, by our tests."], "values": {"conductivity_W_per_m_K": 1.2, "conductivity_by_axis_W_per_m_K": {"a": 1.4, "b": 0.62, "c": 1.6}, "principal_conductivities_W_per_m_K": [0.62, 1.3, 1.6], "isotopically_pure_conductivity_W_per_m_K": 1.2, "conductivity_in_100_nm_grains_W_per_m_K": 1.0, "conductivity_by_axis_within_one_100_nm_grain_W_per_m_K": {"a": 1.2, "b": 0.54, "c": 1.3}, "frequency_below_which_heat_is_carried_in_100_nm_grains_cm-1": {"50%": 39, "90%": 191}, "percent_of_heat_by_the_lowest_three_branches_in_100_nm_grains": 59, "lattice_thermal_diffusivity_mm2_per_s": 0.65, "isochoric_heat_capacity_MJ_per_m3_K": 1.81, "heat_carriers": {"median_free_path_nm": 12, "median_speed_km_per_s": 1.6, "median_lifetime_ps": 6.6, "percent_of_heat_capacity_that_carries_half_the_heat": 0.99}, "heat_carriers_along_the_best_direction": {"median_speed_km_per_s": 1.4, "median_lifetime_ps": 6.1, "percent_of_heat_capacity_that_carries_half_the_heat": 0.75}, "heat_carriers_along_the_worst_direction": {"median_speed_km_per_s": 1.1, "median_lifetime_ps": 7.8, "percent_of_heat_capacity_that_carries_half_the_heat": 0.35}, "frequency_below_which_heat_is_carried_cm-1": {"50%": 36, "90%": 156}, "percent_of_heat_by_frequency_cm-1": {"0 to 25": 22, "25 to 50": 47, "50 to 75": 11, "75 to 100": 4, "100 to 125": 3, "125 to 150": 2, "150 to 175": 2, "175 to 200": 1, "200 to 225": 2, "225 to 250": 1, "over 250": 5}, "percent_of_heat_by_branch": {"1": 17, "2": 22, "3": 26, "4": 6, "5": 4, "6": 1, "7 to 78": 24}, "modes_that_carry_the_most_heat": [{"branch": 3, "at": "q = (0, 0, 1/5)", "equivalent_wavevectors": 2, "frequency_cm-1": 29, "speed_km_per_s": 4.2, "lifetime_ps": 20, "percent_of_heat": 4.7}, {"branch": 3, "at": "q = (1/7, 0, 0)", "equivalent_wavevectors": 2, "frequency_cm-1": 26, "speed_km_per_s": 3.3, "lifetime_ps": 23, "percent_of_heat": 4.0}, {"branch": 2, "at": "q = (1/7, 0, −1/5)", "equivalent_wavevectors": 2, "frequency_cm-1": 20, "speed_km_per_s": 2.3, "lifetime_ps": 35, "percent_of_heat": 2.6}, {"branch": 3, "at": "q = (0, 1/7, 1/5)", "equivalent_wavevectors": 4, "frequency_cm-1": 36, "speed_km_per_s": 3.5, "lifetime_ps": 7.8, "percent_of_heat": 2.5}, {"branch": 1, "at": "q = (0, 0, 1/5)", "equivalent_wavevectors": 2, "frequency_cm-1": 12, "speed_km_per_s": 2.0, "lifetime_ps": 42, "percent_of_heat": 2.3}, {"branch": 3, "at": "q = (1/7, 0, −1/5)", "equivalent_wavevectors": 2, "frequency_cm-1": 33, "speed_km_per_s": 3.8, "lifetime_ps": 9.4, "percent_of_heat": 2.0}, {"branch": 3, "at": "q = (1/7, 1/7, −1/5)", "equivalent_wavevectors": 4, "frequency_cm-1": 38, "speed_km_per_s": 3.5, "lifetime_ps": 6.3, "percent_of_heat": 1.9}, {"branch": 3, "at": "q = (1/7, 1/7, 0)", "equivalent_wavevectors": 4, "frequency_cm-1": 32, "speed_km_per_s": 2.8, "lifetime_ps": 8.1, "percent_of_heat": 1.8}], "heat_capacity_weighted_anharmonic_linewidth_percent_of_frequency": 3.6, "cubic_forces_at_classical_thermal_displacements_percent_of_harmonic": 17, "four_phonon_percent_of_heat_carrying_phonons_scattering": 8, "tunnelling_percent_of_conductivity": 19}, "structure": {"cell": {"a": 6.489, "b": 6.264, "c": 10.732, "beta": 103.35}, "sites": [["Rb", "2e", 0, 0.167, 0.25], ["Zn", "2f", 0.5, 0.5521, 0.25], ["H", "4g", 0.0667, 0.3421, 0.59], ["Se", "4g", 0.295, 0.3157, 0.9869], ["Br", "2f", 0.5, 0.9436, 0.25], ["O", "4g", 0.035, 0.2203, 0.9239], ["O", "4g", 0.2464, 0.4534, 0.1145], ["O", "4g", 0.3133, 0.4879, 0.3827]], "relaxed_in": "r²SCAN", "starting_structure": "a calculated one from the Materials Project"}, "ground_state": {"method": "r²SCAN", "program": "dft", "energy_above_hull_meV_per_atom": 0, "magnetic_order": "none"}, "notes_on_the_results": {"notes": ["The isotopes' scattering is by Tamura's formula, with each atom's density of modes from our own sum over 12,820 wavevectors, in place of phono3py's widths.", "The four-phonon rates are our own sum of the golden rule. Beside the quartic constants, their amplitude has the cubic ones in second order, which cancel much of the quartic term where stiff bonds swing.", "Resonances, which the three-phonon rates already count, are subtracted from the four-phonon ones, and a rate that then falls below zero is set to zero.", "The direction of the lowest principal value lies along b.", "The value along c is rough, since in the relaxation-time approximation it changes by 23% between a coarser mesh of phonons and this one.", "The conductivity would be 8% higher without four-phonon scattering, and unchanged in the relaxation-time approximation.", "Our own correction for the longest sound waves, which phono3py's mesh samples poorly, gives 12% of the conductivity.", "The grains' walls are taken to scatter every phonon. The conductivity in grains includes 0.23 W/(m K) of tunnelling, which was calculated again with the walls' scattering added to the modes' widths. The values by axis within one grain include tunnelling.", "Tunnelling isn't calculated again for the mean values without four-phonon scattering and with one isotope of each element, but is held at 0.23 W/(m K).", "By the fitted force constants, the lowest optical mode at Γ is 51 cm⁻¹, moving the atoms mostly along a, with 54% of its kinetic energy on Br and 34% on Rb; and the lowest mode of the waves that double the cell, at q = (0, 0, 1/2), is 29 cm⁻¹, with 29% of its kinetic energy on Se, 19% on O, 19% on Rb, 19% on Br and 14% on Zn. Under 40 cm⁻¹ the fit can be off by tens of cm⁻¹, and can hide a weak instability. A mode can be low because its atoms are heavy, so these shares needn't show which atom is held most loosely.", "A separate calculation of its harmonic spectrum, by frozen waves, found no imaginary mode at its own wavevectors."]}, "run_times": {"this_property": ["Drawing of randomly displaced supercells: 2 s on 4 vCPUs (AMD EPYC).", "r²SCAN single point, 72 runs: from 9 s (130 atoms, 1 k-point) to 37 s (130 atoms, 6 k-points) on 16 vCPUs (AMD EPYC), summing to 19 min.", "r²SCAN single point, 2 runs (78 atoms, 2 k-points): 19 s each on 4 vCPUs (AMD EPYC).", "r²SCAN DFPT permittivity and Born charges with their ground state (26 atoms, 24 k-points, further k-points of its own for the field's response): 17 s on 16 vCPUs (AMD EPYC).", "phono3py and our own script, phonon Boltzmann transport with three-phonon scattering and randomly sampled four-phonon processes, after a fit of force constants to given forces (26 atoms, 245 three-phonon q-points): 34 min on 16 vCPUs (AMD EPYC).", "Together these used 14 vCPU-hours."]}}